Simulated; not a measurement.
{"formula": "Er5Co4Si14", "space_group": "P2_1/c", "property": "electric field gradients and quadrupole couplings", "method": {"name": "r²SCAN", "program": "our DFT code", "known_error": "In our tests on 74 crystals, none a known magnet or with a U, 83 quadrupole couplings lay typically 10% from the measured ones, but small ones can be far off, and in four salts with nearly degenerate d orbitals Fe's Mössbauer splittings were mostly 1.6 to 3 times too large."}, "notes": ["The gradients are for atoms at rest. Vzz is the tensor's principal value of largest size. A coupling is the size of eQVzz/h, for the isotope's tabulated quadrupole moment Q (Stone, IAEA, INDC(NDS)-0833, 2021). A site's number counts its element's sites in the structure's order.", "The gradients are those of the magnetic state, whose order, uneven filling of the orbitals or slight distortion can give a site a gradient or an asymmetry that the structure's symmetry forbids. Where it makes a site's atoms differ, the largest is given. An NQR line leaves out the hyperfine field of that order, which would split it.", "In our tests on five metals of lanthanides with 4f in the core, each relaxed in both codes, our DFT code's and VASP's gradients at atoms other than the lanthanide and Pt differed by up to a quarter, and small ones and their asymmetries by more.", "Any hyperfine field from the 4f moments of Er is left out.", "The remaining notes are on the crystal's structure and ground state.", "Er is calculated as trivalent, with its 4f electrons held in the core, so their moment and levels are left out. Its PAW file is pslibrary's, regenerated with an added f projector that was set by agreement with VASP.", "r²SCAN can give a metal moments that are too large, or that the real one lacks, and can choose the wrong order."], "caution": "Some of these results are doubtful; see the notes after them.", "values": {"sites": {"Er1": {"Vzz_1e21_V_per_m2": null}, "Er2": {"Vzz_1e21_V_per_m2": null}, "Er3": {"Vzz_1e21_V_per_m2": null}, "Co1": {"Vzz_1e21_V_per_m2": -2.66, "asymmetry": 0.25, "Vzz_axis": "towards a neighbouring Si", "isotope": "59Co", "quadrupole_coupling_size_MHz": 27.0, "highest_NQR_line_MHz": 5.74}, "Co2": {"Vzz_1e21_V_per_m2": -2.52, "asymmetry": 0.46, "Vzz_axis": "towards a neighbouring Si", "isotope": "59Co", "quadrupole_coupling_size_MHz": 25.6, "highest_NQR_line_MHz": 5.36}, "Si1": {"Vzz_1e21_V_per_m2": 5.86, "asymmetry": 1.0}, "Si2": {"Vzz_1e21_V_per_m2": 2.08, "asymmetry": 0.88}, "Si3": {"Vzz_1e21_V_per_m2": -1.97, "asymmetry": 0.98}, "Si4": {"Vzz_1e21_V_per_m2": -2.19, "asymmetry": 0.98}, "Si5": {"Vzz_1e21_V_per_m2": 2.24, "asymmetry": 0.94}, "Si6": {"Vzz_1e21_V_per_m2": 1.82, "asymmetry": 0.14}, "Si7": {"Vzz_1e21_V_per_m2": -2.06, "asymmetry": 0.71}}}, "structure": {"cell": {"a": 12.331, "b": 7.755, "c": 7.686, "beta": 98.72}, "sites": [["Er", "2a", 0, 0, 0], ["Er", "4e", 0.3635, 0.2476, 0.3419], ["Er", "4e", 0.3638, 0.7491, 0.3391], ["Co", "4e", -0.0003, 0.1277, 0.6286], ["Co", "4e", 0.2483, -0.0002, 0.0601], ["Si", "4e", 0, 0.1638, 0.3364], ["Si", "4e", 0.1763, 0.2261, 0.5495], ["Si", "4e", 0.1764, 0.7259, 0.0373], ["Si", "4e", 0.1766, 0.0059, 0.7683], ["Si", "4e", 0.1769, 0.506, 0.8175], ["Si", "4e", 0.4388, 0.0003, 0.1077], ["Si", "4e", 0.4442, 0.0004, 0.614]], "relaxed_in": "r²SCAN", "starting_structure": "a measured one from the Crystallography Open Database"}, "ground_state": {"method": "r²SCAN", "program": "our DFT code", "energy_above_hull_meV_per_atom": 0, "magnetic_order_without_4f_moments": "ferromagnetic", "kind_of_order_is_decided_in_this_method": false}, "notes_on_the_results": {"notes": ["In 10²¹ V/m², Vzz comes out as +2.14 (asymmetry 0.33) at Er1, −6.57 (asymmetry 0.96) at Er2 and −6.65 (asymmetry 0.79) at Er3. That isn't given as a value, since the 4f electrons are frozen as a round shell, which leaves out their own gradient.", "By Löwdin's projections, Co1's d orbitals hold 8.00 electrons, and dxy + dx²−y² − (dxz + dyz)/2 − dz² is −0.06, with z along the axis of Vzz; Co2's d orbitals hold 8.03 electrons, and dxy + dx²−y² − (dxz + dyz)/2 − dz² is −0.09, with z along the axis of Vzz. These counts move charge from anions to cations, so they compare only between sites with like neighbours, and to about 0.03 electron. A positive imbalance makes Vzz more positive, but uneven p orbitals, which aren't counted, often outweigh it.", "At Si1, Si2, Si3, Si4, Si5, Si6 and Si7, a coarser mesh of k-points may change the gradient by up to a quarter, or by 0.04 × 10²¹ V/m² where it is small.", "Where the asymmetry is near 1, Vzz's sign and axis say little.", "The remaining notes are on the crystal's structure and ground state.", "The magnetic order is undecided, since the lowest states are too close to rank with confidence."]}, "run_times": {"this_property": ["Our DFT code, r²SCAN single point with electric field gradients, 2 runs (46 atoms, spin-polarised): 3.1 min (90 k-points) and 5.3 min (168 k-points) on 16 vCPUs (AMD EPYC).", "Our DFT code, r²SCAN single point (46 atoms, 140 k-points, spin-polarised): 6.7 min on 16 vCPUs (AMD EPYC).", "Together these used 4.0 vCPU-hours."]}}